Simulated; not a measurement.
{"material": "amorphous In₇₃Zn₂₇ oxide", "nominal_atomic_percent": {"In": 30.87, "O": 57.72, "Zn": 11.42}, "how_its_cells_were_made": "The learned potential PET-MAD-S 1.6 cooled 6 melts of about 97 atoms (starting temperature 3100 to 3300 K) at 69 to 210 K/ps, with its pressure corrected to DFT's, to 45% of their starting temperature, and then to 300 K in a few ps. VASP, in r²SCAN+rVV10 without spin, then relaxed each glass's atoms and volume at 0 K. Springs kept the hot anions from pairing. So fast a quench leaves more disorder than a real glass has, and the composition may really crystallise or unmix.", "cell": "Number 6 of 6. One cell's values scatter about the glass's.", "atoms_in_the_cell": {"In": 30, "O": 57, "Zn": 12}, "structure": {"method": "A learned potential's quench, last relaxed in r²SCAN+rVV10 by our DFT code.", "cubic_cell_side_angstrom": 10.95, "positions_angstrom": {"In": [[10.3, 1.24, 6.76], [4.78, 2.57, 9.08], [5.45, 7.71, 5.58], [2.62, 8.63, 10.32], [0.93, 5.84, 5.33], [5.76, 10.26, 3.16], [2.79, 6.86, 7.66], [8.03, 10.28, 5.92], [4.28, 2.5, 2.84], [2.07, 2.31, 5.21], [5.73, 5.96, 8.62], [8.54, 6.07, 9.88], [6.45, 5.64, 2.31], [3.7, 5.59, 0.13], [5.06, 1.37, 5.9], [5.14, 9.99, 8.16], [2.09, 10.93, 2.24], [8.76, 7.94, 4.08], [10.42, 9.39, 0.94], [10.76, 2.3, 3.2], [10.09, 1.5, 0.2], [8.6, 9.07, 9.16], [0.04, 8.77, 7.24], [2.71, 9.56, 5.5], [2.02, 0.86, 8.6], [7.25, 0.22, 0.07], [0.52, 3.9, 8.44], [0.56, 6.36, 10.67], [7.79, 3.26, 6.96], [1.84, 3.0, 0.4]], "O": [[9.01, 3.4, 3.23], [9.9, 9.24, 5.38], [10.34, 8.5, 2.76], [3.22, 4.15, 1.63], [1.61, 5.18, 7.17], [4.73, 5.99, 6.79], [6.03, 3.57, 2.32], [7.81, 4.97, 0.61], [2.23, 6.41, 3.7], [9.49, 7.55, 8.09], [2.23, 7.22, 0.87], [2.09, 2.02, 2.67], [5.19, 4.42, 9.98], [0.25, 1.06, 4.84], [0.55, 1.98, 9.73], [5.91, 1.32, 3.91], [7.44, 7.88, 5.96], [9.75, 7.74, 10.76], [4.37, 9.67, 10.16], [6.93, 10.27, 9.14], [1.29, 7.74, 9.01], [0.19, 5.76, 1.79], [8.2, 1.9, 0.81], [9.72, 3.07, 7.59], [4.07, 0.87, 7.95], [6.42, 9.69, 1.23], [7.63, 9.73, 3.88], [5.78, 2.85, 7.28], [5.99, 10.45, 6.3], [1.46, 10.32, 7.3], [8.26, 6.25, 3.03], [3.13, 1.75, 10.27], [4.16, 0.39, 2.05], [6.92, 7.44, 9.68], [1.55, 7.78, 6.1], [1.98, 4.69, 10.07], [7.13, 4.11, 5.17], [1.36, 2.29, 7.19], [4.44, 8.83, 4.07], [3.27, 0.57, 5.1], [9.81, 6.19, 5.35], [10.89, 3.14, 1.25], [9.49, 10.42, 7.67], [8.34, 1.45, 5.81], [4.03, 8.62, 6.99], [5.01, 6.85, 1.32], [1.72, 9.45, 3.61], [10.25, 4.98, 9.78], [5.32, 6.15, 4.06], [10.73, 0.37, 2.1], [1.46, 10.07, 0.37], [0.92, 3.92, 4.32], [3.98, 6.95, 9.45], [5.8, 1.7, 10.65], [9.28, 10.53, 10.61], [4.01, 3.17, 4.88], [7.63, 5.22, 8.03]], "Zn": [[8.52, 6.51, 6.82], [9.5, 4.73, 1.65], [10.83, 10.17, 3.97], [5.2, 4.65, 5.37], [1.06, 7.53, 2.62], [1.69, 4.79, 2.68], [3.92, 7.17, 3.06], [4.34, 0.42, 0.15], [6.82, 3.26, 0.51], [8.75, 4.91, 4.41], [7.34, 2.58, 3.76], [5.76, 8.28, 0.11]]}}, "density": {"method": "The volume that VASP's r²SCAN+rVV10 gave after the learned potential's quench.", "known_error": "It was 4% from the measured density (root mean square) in 45 oxide glasses and dense films.", "g_per_cm3": 6.5}, "thermal_conductivity": {"method": "Calculated by the harmonic theory of Allen and Feldman, in r²SCAN+rVV10 without spin, by our plane-wave PAW DFT code. That relaxed the cell's atoms again at its volume, to 0.003 eV/Å, and found its force constants by perturbation theory, at 500 eV and Γ. They were interpolated to 4×4×4 wavevectors, with the long-ranged forces of the Born charges. A mode's diffusivity sums its couplings to the others by the heat flux, and we gave that sum's delta function a Gaussian's standard deviation of 0.98 meV, which is four spacings of the lower half of the modes. The modes have Bose–Einstein statistics, and the structure is frozen at every temperature. Anharmonicity, the long free paths of sound waves, any electrons' heat and a film's interfaces are left out.", "known_error": "It usually reads low, and it failed its check on films. For about 55 bulk oxide glasses at room temperature, it gave a median 0.8 of the measured value, and 0.65 to 1.1 for eight in ten. About a quarter of those were measured as diffusivities, which we multiplied by our own heat capacities. For 19 oxide and nitride films the median was 0.8 too, but that range was 0.5 to 1.6, and it predicted the changes between one laboratory's films no better than assuming none. In–Zn and In–Ga–Zn oxides read 0.45 to 0.75, and no oxide of Hf or Zr could be checked. Other temperatures are nearly unchecked, and the cold values can be much lower still, as Si₃N₄'s was at 100 K.", "at_300_k_w_per_m_k": 0.778, "along_x_y_and_z_at_300_k_w_per_m_k": [0.833, 0.77, 0.732], "by_temperature_w_per_m_k": {"100 K": 0.453, "150 K": 0.585, "200 K": 0.676, "250 K": 0.737, "300 K": 0.778, "400 K": 0.828, "500 K": 0.854, "600 K": 0.869}}, "dielectric_response": {"method": "Perturbation theory in r²SCAN+rVV10 by our DFT code, on a shifted 2×2×2 mesh, with the ions' part from the harmonic modes at Γ. One soft mode can dominate that part in a cell.", "known_error": "These weren't themselves checked against measurements. In 356 oxide cells both constants were a median 2% above those of a method in VASP, whose static constant erred by about 25% against measured oxides. That one was 1.6 to 1.8 times too high for five of nine films with much La or Zr, and only 0.4 to 0.6 of the four highest measured constants, those of Nb₂O₅, SrTa₂O₆, LaLuO₃ and a bismuth borate.", "electronic_dielectric_constant": 4.48, "static_dielectric_constant": 14.8, "mean_born_charges_e": {"In": 3.2, "O": -2.14, "Zn": 2.15}}, "notes_on_the_results": {"remarks": ["2 of the 6 melts showed Bragg peaks at first, and ended amorphous only when cooled again, faster."]}, "run_times": ["r²SCAN+rVV10 relaxation, perturbation theory with a field and Allen–Feldman sums in our DFT code (99 atoms): 935 s on 16 vCPUs (AMD EPYC)."]}